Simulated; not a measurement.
{"formula": "C2H12MoN6O4", "space_group": "P2_1/m", "property": "orbital make-up of the electronic states", "method": {"name": "r²SCAN+rVV10, with Löwdin's projections of the states", "program": "our DFT code", "known_error": "In our tests on 61 crystals, our DFT code and VASP agreed within 0.05 eV on a centre and 1 point on a share nine times in ten, but another choice of orbitals often changes a share by 10 to 60% of itself, and typically moves a centre by 0.1 eV, or by 0.3 for an early metal's d and 0.7 for a metal's p."}, "notes": ["Our DFT code projects the states on free atoms' orbitals, made orthogonal by Löwdin's method, and our own script averages over energy, so counts and shares are approximate.", "A shell's centre is the mean energy of the middle 80% of its filled states, over all its element's atoms, and its marks are the means around their 10% and 90% points. Its count includes its share of the bonds, so a formally empty shell has one too.", "What a shell has below the lowest energy that is counted, as in the 2s bands of N, O and F, is left out, so its count can be short.", "Energies are from the valence-band top, and states are counted down to −12 eV. A shell may have gaps between its marks, so its centre is a mean and needn't be a level. Weight in a distant band can pull a mark far out, and the centre too.", "The shares of the highest filled and the lowest empty state are means over any states that are degenerate with them. Those within 0.3 eV can differ, since a flatter band nearby can outweigh that state.", "The rest of the states lies in shells that aren't named, such as most elements' outer s, or in no orbital, as between the atoms. Most metals' empty p shells aren't projected on, so their neighbours' counts and shares take in part of that weight.", "The remaining notes are on the crystal's structure and ground state.", "In a crystal of molecules, the gap in r²SCAN+rVV10 was typically 35 to 45% narrower than by G₀W₀ in our tests."], "values": {"filled_shells": {"Mo 4d": {"electrons_per_atom": 3.5, "centre_eV": -3.31, "lower_mark_eV": -4.2, "upper_mark_eV": -3.1}, "C 2p": {"electrons_per_atom": 1.8, "centre_eV": -6.0, "lower_mark_eV": -8.5, "upper_mark_eV": -4.5}, "O 2p": {"electrons_per_atom": 4.8, "centre_eV": -1.75, "lower_mark_eV": -3.7, "upper_mark_eV": -0.6}, "N 2p": {"electrons_per_atom": 4.2, "centre_eV": -4.74, "lower_mark_eV": -9.2, "upper_mark_eV": -0.3}, "H 1s": {"electrons_per_atom": 0.5, "centre_eV": -7.08, "lower_mark_eV": -9.9, "upper_mark_eV": -5.7}}, "shares_within_0.3_eV_of_the_valence_band_top_percent": {"N 2p": 85, "O 2p": 13, "the rest": 1}, "shares_within_0.3_eV_of_the_conduction_band_bottom_percent": {"Mo 4d": 55, "O 2p": 36, "H 1s": 3, "N 2p": 1, "the rest": 5}, "shares_of_the_highest_filled_state_percent": {"N 2p": 89, "O 2p": 10, "the rest": 1}, "shares_of_the_lowest_empty_state_percent": {"Mo 4d": 55, "O 2p": 33, "H 1s": 4, "N 2p": 1, "C 2p": 1, "the rest": 5}}, "structure": {"cell": {"a": 6.451, "b": 7.039, "c": 10.303, "beta": 98.44}, "sites": [["Mo", "2e", 0.2301, 0.25, 0.24], ["C", "2e", 0.4197, 0.25, 0.8882], ["C", "2e", 0.8008, 0.25, 0.4981], ["O", "2e", 0.2467, 0.25, 0.4117], ["O", "2e", 0.4897, 0.25, 0.1999], ["O", "4f", 0.1004, 0.0409, 0.1768], ["N", "2e", 0.6265, 0.25, 0.8904], ["N", "2e", 0.8854, 0.25, 0.6238], ["N", "4f", 0.237, 0.5863, 0.5662], ["N", "4f", 0.3185, 0.0853, 0.8897], ["H", "4f", 0.1015, 0.6272, 0.3235], ["H", "4f", 0.1594, 0.0756, 0.8788], ["H", "4f", 0.2326, 0.0386, 0.5153], ["H", "4f", 0.2936, 0.6273, 0.1195], ["H", "4f", 0.3212, 0.5939, 0.657], ["H", "4f", 0.3965, 0.5379, 0.8774]], "relaxed_in": "r²SCAN+rVV10", "starting_structure": "a calculated one from the Materials Project"}, "ground_state": {"method": "r²SCAN+rVV10", "program": "our DFT code", "energy_above_hull_meV_per_atom": 7, "magnetic_order": "none"}, "run_times": {"this_property": ["Our DFT code, r²SCAN+rVV10 single point with density of states (50 atoms, 48 k-points, 432-point k-mesh for the density of states): 62 s on 16 vCPUs (AMD EPYC)."]}}